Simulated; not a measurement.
{"formula": "PrZr3F15", "space_group": "R3m", "property": "phonon spectrum", "method": {"name": "harmonic phonons by finite displacements in r²SCAN", "program": "Our DFT code for the forces and phonopy 4.13 for the interpolation, with our own scripts for the force constants and sums", "known_error": "In our tests of r²SCAN on insulators without moments, the highest optical frequency at Γ, without any longitudinal shift, was typically 1.3% from the measured one (91 crystals) and the entropy at 298 K 1.2% (62), with nine in ten within about 6 and 4%, but one soft polar mode was 30% too low."}, "notes": ["The force constants are from frozen waves at 4 distinct wavevectors, on a superlattice that is at least 12 Å across.", "The LO–TO splitting is from Born charges and ε∞ found by perturbation theory in our DFT code with r²SCAN.", "The optical frequencies at Γ are without the shift of the longitudinal modes.", "The sums over the modes are given whether or not the crystal survives to each temperature, and leave out anharmonicity and thermal expansion.", "The sums also lack the part of the 4f electrons that are held in the core.", "An instability between the calculated wavevectors could be missed, as could a weak one to a uniform strain.", "The Debye temperature is that of a Debye spectrum with the same mean frequency, and can lie far from the usual one, which rests on the sound waves.", "The dispersion's lines are in the reciprocal axes of the conventional cell, and run from Γ up to the wave that doubles the primitive cell. A point with * is interpolated, which is least sure for the lowest branches, and can make a real mode imaginary. At ζ = 0 the longitudinal modes have their shift for that direction.", "Wavevectors q are in the reciprocal axes of the conventional cell. After ≡ comes the shortest equivalent one.", "Our tests of these vibrations against measurement had no crystal with a partly filled 4f shell in the core.", "The remaining notes are on the crystal's structure and ground state.", "Pr is calculated as trivalent, with its 4f electrons held in the core, so their moment and levels are left out. Its PAW file is pslibrary's, regenerated with an added f projector that was set by agreement with VASP.", "Pr's filled 4f level can really lie above the anions' bands, and narrow the gap greatly.", "The gap in r²SCAN is usually too narrow, unless a real 4f level lies inside it."], "caution": "Some of these results are doubtful; see the notes after them.", "values": {"has_imaginary_modes": null, "highest_frequency_cm-1": 683, "optical_frequencies_at_gamma_cm-1": [26, 26, 88, 99, 99, 110, 115, 115, 119, 137, 137, 163, 165, 165, 178, 178, 178, 188, 190, 190, 192, 192, 197, 200, 209, 209, 213, 250, 258, 275, 275, 296, 296, 312, 312, 315, 343, 345, 370, 370, 375, 375, 386, 436, 436, 502, 505, 505, 527, 548, 548, 615, 615, 653], "highest_longitudinal_frequency_at_gamma_cm-1": 664, "frequencies_at_zone_boundary_cm-1": {"q = (0, 1/2, 1) ≡ (1/2, 1/2, 0)": [17, 42, 73, 74, 79, 90, 98, 103, 112, 125, 128, 141, 143, 144, 144, 155, 160, 162, 164, 167, 178, 189, 197, 202, 206, 210, 211, 218, 231, 234, 250, 260, 260, 284, 291, 306, 306, 310, 324, 334, 343, 361, 369, 388, 390, 413, 423, 447, 506, 507, 520, 522, 541, 614, 621, 631, 677], "q = (1/2, 0, 1/2)": [27, 42, 61, 74, 79, 93, 104, 107, 118, 122, 122, 132, 136, 141, 145, 153, 156, 167, 177, 179, 186, 188, 190, 202, 203, 208, 218, 223, 224, 237, 239, 260, 260, 279, 289, 301, 312, 320, 327, 332, 343, 359, 374, 383, 389, 397, 434, 445, 497, 510, 512, 523, 544, 619, 624, 626, 669], "q = (0, 0, 3/2) ≡ (0, 1, 1/2)": [38, 38, 46, 68, 68, 88, 88, 91, 92, 118, 118, 119, 144, 144, 146, 153, 157, 157, 174, 174, 182, 182, 186, 205, 205, 206, 215, 215, 219, 222, 246, 255, 255, 298, 302, 302, 321, 323, 323, 349, 349, 362, 376, 376, 387, 400, 400, 459, 494, 494, 529, 552, 552, 604, 612, 612, 650]}, "dispersion_cm-1": {"(ζ, 0, 0)": {"ζ = 0": [0, 0, 0, 26, 27, 88, 99, 103, 110, 115, 119, 120, 137, 147, 163, 165, 166, 178, 178, 188, 190, 190, 192, 192, 197, 198, 200, 209, 213, 250, 258, 264, 275, 275, 296, 303, 312, 315, 316, 343, 345, 370, 375, 375, 386, 398, 436, 455, 502, 505, 512, 527, 548, 611, 615, 653, 655], "ζ = 3/4*": [29, 34, 67, 77, 77, 96, 97, 103, 111, 122, 128, 136, 140, 147, 148, 154, 159, 159, 171, 179, 184, 186, 187, 198, 202, 206, 214, 224, 227, 235, 247, 258, 261, 287, 298, 301, 306, 311, 325, 336, 341, 353, 382, 383, 389, 412, 425, 446, 505, 506, 520, 526, 538, 612, 622, 631, 677], "ζ = 3/2": [17, 42, 73, 74, 79, 90, 98, 103, 112, 125, 128, 141, 143, 144, 144, 155, 160, 162, 164, 167, 178, 189, 197, 202, 206, 210, 211, 218, 231, 234, 250, 260, 260, 284, 291, 306, 306, 310, 324, 334, 343, 361, 369, 388, 390, 413, 423, 447, 506, 507, 520, 522, 541, 614, 621, 631, 677]}, "(ζ, ζ, 0)": {"ζ = 0": [0, 0, 0, 26, 27, 88, 99, 103, 110, 115, 119, 120, 137, 147, 163, 165, 166, 178, 178, 188, 190, 190, 192, 192, 197, 198, 200, 209, 213, 250, 258, 264, 275, 275, 296, 303, 312, 315, 316, 343, 345, 370, 375, 375, 386, 398, 436, 455, 502, 505, 512, 527, 548, 611, 615, 653, 655], "ζ = 1/3*": [24, 37, 51, 72, 80, 88, 96, 103, 111, 116, 124, 131, 143, 146, 149, 155, 161, 165, 171, 174, 180, 190, 196, 198, 201, 205, 212, 222, 226, 244, 246, 262, 266, 280, 294, 298, 310, 312, 323, 337, 344, 362, 371, 386, 389, 407, 429, 449, 505, 506, 516, 525, 543, 613, 619, 635, 673], "ζ = 1/2": [17, 42, 73, 74, 79, 90, 98, 103, 112, 125, 128, 141, 143, 144, 144, 155, 160, 162, 164, 167, 178, 189, 197, 202, 206, 210, 211, 218, 231, 234, 250, 260, 260, 284, 291, 306, 306, 310, 324, 334, 343, 361, 369, 388, 390, 413, 423, 447, 506, 507, 520, 522, 541, 614, 621, 631, 677]}, "(0, 0, ζ)": {"ζ = 0": [0, 0, 0, 26, 26, 88, 99, 99, 113, 115, 115, 119, 137, 137, 163, 165, 165, 178, 178, 180, 190, 190, 192, 192, 197, 200, 208, 209, 209, 243, 250, 275, 275, 275, 296, 296, 312, 312, 320, 345, 362, 370, 370, 375, 375, 386, 436, 436, 504, 505, 505, 548, 548, 615, 615, 652, 664], "ζ = 3/4*": [36, 36, 54, 88, 88, 101, 102, 110, 110, 121, 121, 134, 148, 148, 148, 156, 164, 164, 174, 174, 192, 192, 194, 198, 208, 208, 209, 228, 228, 241, 247, 247, 248, 285, 285, 300, 314, 314, 329, 336, 337, 337, 386, 386, 387, 424, 433, 433, 509, 509, 515, 523, 523, 613, 628, 628, 682], "ζ = 3/2": [38, 38, 46, 68, 68, 88, 88, 91, 92, 118, 118, 119, 144, 144, 146, 153, 157, 157, 174, 174, 182, 182, 186, 205, 205, 206, 215, 215, 219, 222, 246, 255, 255, 298, 302, 302, 321, 323, 323, 349, 349, 362, 376, 376, 387, 400, 400, 459, 494, 494, 529, 552, 552, 604, 612, 612, 650]}}, "density_of_states": {"bin_width_cm-1": 40, "percent_of_modes": [3, 5, 9, 12, 13, 10, 6, 9, 6, 7, 3, 2, 5, 4, 0, 5, 2, 0]}, "mean_frequency_cm-1": 273, "mean_frequency_by_element_cm-1": {"Pr": 168, "Zr": 244, "F": 286}, "debye_temperature_of_the_mean_frequency_K": 523, "widest_gap_cm-1": 52, "branch_groups": [{"branches": 48, "range_cm-1": [0, 459], "kinetic_energy_percent": {"F": 77, "Zr": 17}}, {"branches": 5, "range_cm-1": [494, 552], "kinetic_energy_percent": {"F": 84, "Zr": 16}}, {"branches": 4, "range_cm-1": [604, 683], "kinetic_energy_percent": {"F": 93}}], "zero_point_energy_meV_per_atom": 50.7, "vibrational_free_energy_meV_per_atom": {"50 K": 50, "100 K": 48, "200 K": 34, "298 K": 12, "600 K": -95, "1000 K": -294}, "vibrational_entropy_J_per_K_mol_atoms": {"50 K": 2.6, "100 K": 7.7, "200 K": 17.7, "298 K": 25.6, "600 K": 41.4, "1000 K": 53.8}, "isochoric_heat_capacity_J_per_K_mol_atoms": {"50 K": 4.5, "100 K": 10.8, "200 K": 18.0, "298 K": 21.0, "600 K": 23.8, "1000 K": 24.5}, "isochoric_specific_heat_at_298_K_J_per_g_K": 0.571, "mean_on_site_force_constant_N_per_m": {"Pr": 288, "Zr": 434, "F": 123}, "rms_displacement_along_one_axis_at_298_K_Å": null, "rms_displacement_along_one_axis_at_0_K_Å": null, "rms_displacement_by_axis_at_298_K_Å": null}, "structure": {"cell": {"a": 12.355, "c": 6.183}, "sites": [["Pr", "3a", 0, 0, 0.0016], ["Zr", "9b", 0.1439, 0.8561, 0.496], ["F", "9b", 0.0741, 0.9259, 0.2868], ["F", "9b", 0.0794, 0.9206, 0.7359], ["F", "9b", 0.2197, 0.7803, 0.6797], ["F", "18c", 0.0803, 0.3748, 0.2725]], "relaxed_in": "r²SCAN", "starting_structure": "a measured one from the Crystallography Open Database"}, "ground_state": {"method": "r²SCAN", "program": "our DFT code", "energy_above_hull_meV_per_atom": 16, "magnetic_order_without_4f_moments": "none"}, "notes_on_the_results": {"notes": ["The zone's boundary is listed only where a wave doubles the cell. The softest mode there has 96% of its kinetic energy on F. F moves furthest.", "A mode at Γ or on the zone's boundary is too soft, beside the calculation's noise, to be sure of its frequency or that it's real, so the displacements are unsettled and may be far off, and the sums at 50 to 200 K are less sure than the rest."]}, "run_times": {"this_property": ["Our DFT code, r²SCAN single point, 25 runs (19 atoms, 40 k-points): 15 to 27 s each on 4 vCPUs (AMD EPYC), summing to 8.7 min.", "Our DFT code, r²SCAN single point, 74 runs (38 atoms, 20 k-points): 10 to 20 s each on 16 vCPUs (AMD EPYC), summing to 19 min.", "Our DFT code, r²SCAN DFPT permittivity and Born charges with their ground state (19 atoms, 54 k-points): 89 s on 16 vCPUs (AMD EPYC).", "phonopy, phonon spectrum and thermal properties from given force constants (19 atoms): 8 s on 4 vCPUs (AMD EPYC).", "phonopy, phonon density of states from given force constants (19 atoms): 5 s on 4 vCPUs (AMD EPYC).", "phonopy, phonon dispersion from given force constants (19 atoms): 2 s on 4 vCPUs (AMD EPYC).", "Together these used 6.1 vCPU-hours."]}}